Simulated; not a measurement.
{"formula": "La6SbAs2Se3", "space_group": "C2/m", "property": "Mössbauer parameters", "of": {"nucleus": "121Sb"}, "method": {"name": "r²SCAN+rVV10", "program": "dft", "known_error": "In our tests its isomer shifts missed 16 measured ones by 0.5 mm/s on average, and its quadrupole couplings missed 83 measured ones of various elements, three of them Sb's, by 10% in the median."}, "notes": ["The parameters are for atoms at rest. Velocities are for the γ ray of 37.13 keV. The coupling is eQVzz, for the ground level's tabulated quadrupole moment Q of −543 mb (Stone, IAEA, INDC(NDS)-0833, 2021).", "The isomer shift is against InSb, from the density at the nucleus by a straight line that is fitted to the measured shifts of 16 sites. In our tests that line put InSb itself at +0.47 mm/s, and not at zero. How well it ranks similar crystals hasn't been tested.", "Spin–orbit coupling is left out, which can move the gradients at and beside Sb. In our tests it moved some heavy elements' by next to nothing, and Bi's in Bi₂Se₃ by over half."], "caution": "Some of these results are doubtful; see the notes after them.", "structure": {"cell": {"a": 19.06, "b": 4.381, "c": 8.756, "beta": 103.03}, "sites": [["La", "4i", 0.169, 0, 0.5785], ["La", "4i", 0.1702, 0, 0.0932], ["La", "4i", 0.4968, 0, 0.7402], ["Sb", "2a", 0, 0, 0], ["As", "4i", 0.3324, 0, 0.6655], ["Se", "2c", 0, 0, 0.5], ["Se", "4i", 0.3351, 0, 0.1669]], "relaxed_in": "r²SCAN+rVV10", "starting_structure": "a calculated one from the Alexandria database"}, "values": {"sites": {"Sb": {"isomer_shift_mm_per_s": 1.15, "quadrupole_coupling_mm_per_s": -0.68, "Vzz_1e21_V_per_m2": 1.56, "asymmetry": 0.24, "Vzz_axis": "at 59° to its shortest bond (to La)"}}}, "ground_state": {"method": "r²SCAN+rVV10", "program": "dft", "energy_above_hull_meV_per_atom": 13, "magnetic_order": "none"}, "notes_on_the_results": {"notes": ["At Sb, a coarser mesh of k-points changes the quadrupole coupling by 0.03 mm/s.", "By Löwdin's projections, Sb's valence shell holds 1.49 s and 3.86 p electrons, of which the p orbital along the axis of Vzz holds 1.29 electrons, and the two across it 1.28 each on average. These counts move charge from anions to cations, so they compare only between sites with like neighbours, and to about 0.03 electron. In our tests an imbalance of under 0.2 electron followed the gradient poorly. In a few test crystals an s electron was worth about −19 mm/s of shift, and a p electron +1."]}, "run_times": {"this_property": ["r²SCAN+rVV10 single point with electric field gradients, 2 runs (12 atoms): 22 s (288 k-points) and 38 s (648 k-points) on 16 vCPUs (AMD EPYC).", "r²SCAN+rVV10 single point (12 atoms, 288 k-points): 37 s on 16 vCPUs (AMD EPYC).", "Together these used 26 vCPU-minutes."]}}